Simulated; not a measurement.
{"molecule": "ZrCp(OH)3", "what": "How (cyclopentadienyl)trihydroxozirconium ionises, takes up an electron and breaks into ions, in the gas", "formula": "C5H8O3Zr", "ligands": {"Cp": "cyclopentadienyl", "OH": "hydroxo"}, "about": "Each species is calculated as one molecule in vacuum, in its lowest form found. Molecules are chosen to fill series, and some have never been made.", "series": ["The ions of MCp(OH)3, in the gas", "The ions of Zr(OH)3X, in the gas", "The ions of ZrCpX3, in the gas", "The ions of ZrCp(OH)ₙ, in the gas", "Ions by the loss of Cp from MCp(OH)3, in the gas", "Ions by the loss of X from Zr(OH)3X, in the gas", "Ions by the loss of Cp from ZrCpX3, in the gas", "Ions by the loss of Cp from ZrCp(OH)ₙ, in the gas", "Ions by the loss of OH from MCp(OH)3, in the gas", "Ions by the loss of OH from Zr(OH)3X, in the gas", "Ions by the loss of X from ZrCpX3, in the gas", "Ions by the loss of OH from ZrCp(OH)ₙ, in the gas"], "method": {"program": "PySCF 2.15.1, with density fitting. Our own code converges most of its orbitals, by direct minimisation, moves the atoms, and does some of its sums in a faster order.", "structures": "Relaxed in ωB97X-D3(BJ) and def2-TZVP (def2-SVP on C and H past 12 atoms), with core potentials beyond Kr, and with diffuse s and p functions for an anion. Differences of its forces gave the harmonic vibrations. Hirshfeld's charges and spins rest on spherical, spin-restricted Hartree–Fock atoms in their ground configurations, with fractional fillings.", "search": "A neutral's shapes, conformers and spins were searched with the learned potential OrbMol-v2, and then with DFT. Each ion was relaxed in its likely spins, first in def2-SVP, from the neutral's structure, from forms that the potential proposed and, with up to 8 atoms, from stretched and bent ones. It's the lowest form that any start reached, even if its bonds changed. Other isomers weren't searched for, and may lie lower.", "energies": "Differences of single points on those structures, with all electrons and scalar relativity (X2C), in x2c-TZVPPall with diffuse s, p and d functions (on H, x2c-TZVPall with a diffuse s). Each electronic state is the lowest found in ωB97X-D3(BJ), and the other methods start from it. Open shells are unrestricted, and so is a singlet where that was found to lower it. The main method is ωB97M-V, whose VV10 term is added after convergence, and B2GP-PLYP is a double hybrid. Each species has the spin that is lowest in ωB97M-V, unless all three other functionals put another lower. PBE0, and r²SCAN more so, tend to spread a hole or an extra electron too widely, which makes such ions too stable. An anion counts only if it holds its electron, in ωB97M-V and at its own structure, since the energy of one that doesn't depends on the basis.", "shared_terms": "Every method's value includes the same spin–orbit shift, from two-component X2C with Boettger's screening, in a split-valence basis, with 30% exact and 70% non-collinear Slater exchange, whose spin part is scaled where a transition metal's spin would otherwise change. In tests that scaling itself lowered a state by up to 0.14 eV (2% of an ionisation energy), and which states had it isn't recorded. The shift can also miss much of a degenerate level's lowering, which matters most in small radicals of heavy metals. Adiabatic values and thresholds are for 0 K, with the same unscaled zero-point energies. Vertical ones have none. An affinity is positive where the anion lies below the neutral.", "neutrals_whose_search_was_refined_in_PBE0-D3(BJ)_in_dft": ["ZrCp(OH)3", "Zr(OH)3", "Cp", "ZrCp(OH)2", "OH"]}, "checks_against_measurements": ["On 24 measured vertical ionisation energies of transition metals' compounds (d⁰ and d¹⁰ halides and oxides, metallocenes and two carbonyls), ωB97M-V is off by a mean of 0.22 eV (2.3%), which passes the limit of 5% that was set beforehand, as do its trends. It had no case like this one, so this counts as unchecked.", "On 23 measured adiabatic ionisation energies of transition metals' compounds (small oxides, carbonyls, Cp compounds and three monofluorides), ωB97M-V is off by a mean of 0.22 eV (2.9%), which passes the limit of 5% that was set beforehand, as do its trends. It had no case like this one, so this counts as unchecked.", "On 36 measured adiabatic electron affinities of transition metals' compounds (mostly oxides and carbonyls, with only two halides), ωB97M-V is off by a mean of 0.20 eV (9.8%), which passes the limit of 12% that was set beforehand, as do its trends. It had no case like this one, so this counts as unchecked.", "On 14 measured vertical detachment energies (two thirds of them of metal halides' closed-shell anions), ωB97M-V is off by a mean of 0.13 eV (2.7%), but that is too few to judge. It gave no value for 1 more. Its mean signed error is -2.0%, and its largest is 0.22 eV. Its differences between related molecules are 17% off, and 5 of the 5 that are clearly not zero have the right sign. The other methods' mean errors are PBE0-D3(BJ) 11.1% on 14, r²SCAN-D4 15.0% on 14, B2GP-PLYP-D3(BJ) 5.4% on 14, CCSD(T) 1.2% on 14.", "On 16 measured thresholds of dissociative ionisation (of halomethanes, three hydrides and three carbonyls), ωB97M-V is off by a mean of 0.25 eV (2.1%), which passes the limit of 3% that was set beforehand, as do its trends. It had no case like this one, so this counts as unchecked.", "Vertical affinities and the other thresholds have no check of their own."], "check_of_the_search": "120 of these molecules, of up to 25 atoms, were drawn at random and calculated again from other starts, with twice the search. Of 63 main-group ones, 59 kept their ionisation energies and adiabatic affinity within 0.05 eV (about 0.5% of an ionisation energy), and in 1 a value changed by over 0.2 eV or only one search found the ion. Of 57 with a transition metal, 54 kept their ionisation energies and adiabatic affinity within 0.05 eV (about 0.5% of an ionisation energy), and in none a value changed by over 0.2 eV or only one search found the ion.", "check_in_a_second_code": "Psi4 1.11 repeated ωB97M-V's single points for 56 small molecules drawn at random, from its own first guess and with no search for the electronic state. Of 99 adiabatic ionisation energies and affinities, 88 agree within 0.02 eV (about 0.2% of an ionisation energy, or 1% of an affinity), and 9 differ by over 0.1 eV. In 8 of those Psi4's total energies are the higher, as they would be if it stopped in a higher state. The median difference is 0.3 meV. ", "ionisation": {"vertical_ionisation_energy": {"eV": {"ωB97M-V": 9.08, "PBE0-D3(BJ)": 8.95, "r²SCAN-D4": 8.75, "B2GP-PLYP-D3(BJ)": 9.09}, "agreement": "They agree on its sign, and span 0.34 eV (4% of ωB97M-V's).", "of_which_eV": {"spin–orbit": 0.0}}, "adiabatic_ionisation_energy": {"eV": {"ωB97M-V": 8.21, "PBE0-D3(BJ)": 8.15, "r²SCAN-D4": 8.04, "B2GP-PLYP-D3(BJ)": 8.25}, "agreement": "They agree on its sign, and span 0.21 eV (3% of ωB97M-V's).", "of_which_eV": {"zero-point": -0.06, "spin–orbit": 0.0}}, "the_ion's_relaxation_from_the_neutral's_structure_in_ωB97M-V_eV": -0.81, "the_orbital_that_is_emptied_in_ωB97M-V": {"percent_on": {"C 2p": 83, "O 2p": 7, "Zr 4d": 7}, "rms_radius_Å": 1.9, "without_that_electron_it_is_a": "doublet"}}, "attachment": {"adiabatic_electron_affinity": {"eV": {"ωB97M-V": -0.48, "PBE0-D3(BJ)": -0.45, "r²SCAN-D4": -0.35, "B2GP-PLYP-D3(BJ)": -0.5}, "agreement": "They agree on its sign, and span 0.15 eV (31% of ωB97M-V's).", "of_which_eV": {"zero-point": -0.01, "spin–orbit": 0.0}}, "anion's_vertical_detachment_energy": {"eV": {"ωB97M-V": 0.81, "PBE0-D3(BJ)": 0.83, "r²SCAN-D4": 0.84, "B2GP-PLYP-D3(BJ)": 0.77}, "agreement": "They agree on its sign, and span 0.07 eV (9% of ωB97M-V's).", "of_which_eV": {"spin–orbit": 0.0}}, "the_extra_electron's_orbital_in_the_relaxed_anion_in_ωB97M-V": {"percent_on": {"Zr 4d": 62, "Zr 5s": 18, "O 2p": 6, "C 2p": 6, "beyond the free atoms' filled and partly filled shells": 7}, "rms_radius_Å": 1.9, "without_that_electron_it_is_a": "singlet"}, "notes": ["At the neutral's structure, ZrCp(OH)3⁻ isn't bound in these calculations, so no vertical affinity is given.", "In ωB97M-V the anion lies above the neutral and a free electron, so it's at best metastable."]}, "breaking": {"a_threshold_is": "The least energy that an electron has to bring, for two parts at rest in their lowest forms. An ion can appear later than that, since no barrier or rate of breaking is calculated, and attachment happens only at the molecule's resonances, which aren't calculated either. A negative threshold means that the step gives out energy. To break a bond into neutrals or an ion pair, an electron usually has to excite the molecule first, which can take several eV more than the energy given. Only the breaks that are listed were calculated, and another, such as one within a ligand or the loss of H2 or HX, may need less.", "breaks": [{"parts": [{"species": "Zr(OH)3", "name": "trihydroxozirconium", "spins": {"Zr(OH)3": "doublet", "Zr(OH)3⁺": "singlet", "Zr(OH)3⁻": "singlet"}, "in_ωB97M-V_eV": {"adiabatic ionisation energy": 6.32, "adiabatic electron affinity": 0.22}}, {"species": "Cp", "name": "cyclopentadienyl radical", "spins": {"Cp": "doublet", "Cp⁺": "triplet", "Cp⁻": "singlet"}, "in_ωB97M-V_eV": {"adiabatic ionisation energy": 8.32, "adiabatic electron affinity": 1.78}}], "thresholds": [{"bond dissociation energy at 0 K": "ZrCp(OH)3 → Zr(OH)3 + Cp", "eV": {"ωB97M-V": 3.95, "PBE0-D3(BJ)": 3.86, "r²SCAN-D4": 3.78, "B2GP-PLYP-D3(BJ)": 4.06}, "agreement": "They agree on its sign, and span 0.28 eV (7% of ωB97M-V's).", "of_which_eV": {"zero-point": -0.17, "spin–orbit": 0.0}}, {"dissociative ionisation": "e⁻ + ZrCp(OH)3 → Zr(OH)3⁺ + Cp + 2 e⁻", "eV": {"ωB97M-V": 10.27, "PBE0-D3(BJ)": 10.19, "r²SCAN-D4": 10.12, "B2GP-PLYP-D3(BJ)": 10.41}, "agreement": "They agree on its sign, and span 0.29 eV (3% of ωB97M-V's).", "of_which_eV": {"zero-point": -0.12, "spin–orbit": 0.0}, "dissociation_energy_of_ZrCp(OH)3⁺_into_these_in_ωB97M-V_eV": 2.06}, {"dissociative ionisation": "e⁻ + ZrCp(OH)3 → Zr(OH)3 + Cp⁺ + 2 e⁻", "eV": {"ωB97M-V": 12.27, "PBE0-D3(BJ)": 12.1, "r²SCAN-D4": 11.98, "B2GP-PLYP-D3(BJ)": 12.24}, "agreement": "They agree on its sign, and span 0.29 eV (2% of ωB97M-V's).", "of_which_eV": {"zero-point": -0.09, "spin–orbit": 0.0}, "dissociation_energy_of_ZrCp(OH)3⁺_into_these_in_ωB97M-V_eV": 4.06}, {"dissociative attachment": "e⁻ + ZrCp(OH)3 → Zr(OH)3⁻ + Cp", "eV": {"ωB97M-V": 3.73, "PBE0-D3(BJ)": 3.64, "r²SCAN-D4": 3.6, "B2GP-PLYP-D3(BJ)": 3.78}, "agreement": "They agree on its sign, and span 0.18 eV (5% of ωB97M-V's).", "of_which_eV": {"zero-point": -0.24, "spin–orbit": 0.0}, "dissociation_energy_of_ZrCp(OH)3⁻_into_these_in_ωB97M-V_eV": 3.25}, {"dissociative attachment": "e⁻ + ZrCp(OH)3 → Zr(OH)3 + Cp⁻", "eV": {"ωB97M-V": 2.17, "PBE0-D3(BJ)": 2.12, "r²SCAN-D4": 2.09, "B2GP-PLYP-D3(BJ)": 2.22}, "agreement": "They agree on its sign, and span 0.13 eV (6% of ωB97M-V's).", "of_which_eV": {"zero-point": -0.17, "spin–orbit": 0.0}, "dissociation_energy_of_ZrCp(OH)3⁻_into_these_in_ωB97M-V_eV": 1.69}, {"ion pair": "e⁻ + ZrCp(OH)3 → Zr(OH)3⁺ + Cp⁻ + e⁻", "eV": {"ωB97M-V": 8.49, "PBE0-D3(BJ)": 8.45, "r²SCAN-D4": 8.43, "B2GP-PLYP-D3(BJ)": 8.58}, "agreement": "They agree on its sign, and span 0.15 eV (2% of ωB97M-V's).", "of_which_eV": {"zero-point": -0.12, "spin–orbit": 0.0}}]}, {"parts": [{"species": "ZrCp(OH)2", "name": "(cyclopentadienyl)dihydroxozirconium", "spins": {"ZrCp(OH)2": "doublet", "ZrCp(OH)2⁺": "singlet"}, "in_ωB97M-V_eV": {"adiabatic ionisation energy": 5.91}, "notes": ["The lowest form found of ZrCp(OH)2⁻ doesn't hold its electron in ωB97M-V."]}, {"species": "OH", "name": "hydroxyl radical", "spins": {"OH": "doublet", "OH⁺": "triplet", "OH⁻": "singlet"}, "in_ωB97M-V_eV": {"adiabatic ionisation energy": 12.98, "adiabatic electron affinity": 1.7}}], "thresholds": [{"bond dissociation energy at 0 K": "ZrCp(OH)3 → ZrCp(OH)2 + OH", "eV": {"ωB97M-V": 5.04, "PBE0-D3(BJ)": 4.89, "r²SCAN-D4": 4.95, "B2GP-PLYP-D3(BJ)": 5.06}, "agreement": "They agree on its sign, and span 0.17 eV (3% of ωB97M-V's).", "of_which_eV": {"zero-point": -0.1, "spin–orbit": 0.0}}, {"dissociative ionisation": "e⁻ + ZrCp(OH)3 → ZrCp(OH)2⁺ + OH + 2 e⁻", "eV": {"ωB97M-V": 10.95, "PBE0-D3(BJ)": 10.81, "r²SCAN-D4": 10.93, "B2GP-PLYP-D3(BJ)": 10.97}, "agreement": "They agree on its sign, and span 0.16 eV (1% of ωB97M-V's).", "of_which_eV": {"zero-point": -0.06, "spin–orbit": 0.0}, "dissociation_energy_of_ZrCp(OH)3⁺_into_these_in_ωB97M-V_eV": 2.74}, {"dissociative ionisation": "e⁻ + ZrCp(OH)3 → ZrCp(OH)2 + OH⁺ + 2 e⁻", "eV": {"ωB97M-V": 18.01, "PBE0-D3(BJ)": 17.84, "r²SCAN-D4": 17.94, "B2GP-PLYP-D3(BJ)": 17.99}, "agreement": "They agree on its sign, and span 0.17 eV (1% of ωB97M-V's).", "of_which_eV": {"zero-point": -0.14, "spin–orbit": 0.0}, "dissociation_energy_of_ZrCp(OH)3⁺_into_these_in_ωB97M-V_eV": 9.8}, {"dissociative attachment": "e⁻ + ZrCp(OH)3 → ZrCp(OH)2 + OH⁻", "eV": {"ωB97M-V": 3.33, "PBE0-D3(BJ)": 3.31, "r²SCAN-D4": 3.33, "B2GP-PLYP-D3(BJ)": 3.32}, "agreement": "They agree on its sign, and span 0.02 eV (1% of ωB97M-V's).", "of_which_eV": {"zero-point": -0.1, "spin–orbit": 0.0}, "dissociation_energy_of_ZrCp(OH)3⁻_into_these_in_ωB97M-V_eV": 2.86}, {"ion pair": "e⁻ + ZrCp(OH)3 → ZrCp(OH)2⁺ + OH⁻ + e⁻", "eV": {"ωB97M-V": 9.24, "PBE0-D3(BJ)": 9.24, "r²SCAN-D4": 9.32, "B2GP-PLYP-D3(BJ)": 9.23}, "agreement": "They agree on its sign, and span 0.09 eV (1% of ωB97M-V's).", "of_which_eV": {"zero-point": -0.06, "spin–orbit": 0.0}}]}], "notes": ["In ωB97M-V the lowest dissociative ionisation here is e⁻ + ZrCp(OH)3 → Zr(OH)3⁺ + Cp + 2 e⁻, at 10.27 eV. It's the lowest in the other methods too.", "In ωB97M-V the lowest dissociative attachment here is e⁻ + ZrCp(OH)3 → Zr(OH)3 + Cp⁻, at 2.17 eV. It's the lowest in the other methods too."]}, "structures": [{"species": "ZrCp(OH)3", "spin": "singlet", "in_ωB97X-D3(BJ)": {"parts": [{"part": "Zr", "count": 1, "Hirshfeld_charge_e": 0.71}, {"part": "Cp", "count": 1, "distances_Å": {"Zr–C": [2.518, 2.524, 2.525, 2.527, 2.529]}, "Hirshfeld_charge_e": -0.03}, {"part": "OH", "count": 3, "distances_Å": {"Zr–O": 1.947}, "Hirshfeld_charge_e": -0.23}], "angles_degrees": {"Cp–Zr–O": [113, 114], "O–Zr–O": [105, 106]}, "zero_point_energy_eV": 3.319, "atoms_Å": "Zr 0.000 0.000 0.000; C 0.770 2.033 -1.272; C -0.367 2.445 -0.530; C -1.494 1.754 -1.033; C -1.057 0.921 -2.099; C 0.338 1.100 -2.250; H 1.796 2.368 -1.114; H -0.367 3.148 0.303; H -2.515 1.834 -0.659; H -1.685 0.251 -2.686; H 0.974 0.590 -2.972; O 1.411 -1.221 -0.554; H 2.084 -1.525 -1.161; O 0.525 0.616 1.771; H 0.712 1.307 2.404; O -1.574 -1.114 0.279; H -2.492 -1.313 0.108"}}, {"species": "ZrCp(OH)3⁺", "spin": "doublet", "⟨S²⟩_in_ωB97M-V": 0.77, "starts_relaxed": {"by the learned potential": 36, "by DFT": 2}, "in_ωB97X-D3(BJ)": {"parts": [{"part": "Zr", "count": 1, "Hirshfeld_charge_e": 0.84, "Hirshfeld_spin": 0.04}, {"part": "Cp", "count": 1, "distances_Å": {"Zr–C": [2.648, 2.673, 2.689, 2.712, 2.726]}, "Hirshfeld_charge_e": 0.6, "Hirshfeld_spin": 0.88}, {"part": "OH", "count": 1, "distances_Å": {"Zr–O": 1.903}, "Hirshfeld_charge_e": -0.14, "Hirshfeld_spin": 0.06}, {"part": "OH", "count": 2, "distances_Å": {"Zr–O": 1.894}, "Hirshfeld_charge_e": -0.15, "Hirshfeld_spin": 0.0}], "angles_degrees": {"Cp–Zr–O": [102, 110, 114], "O–Zr–O": [108, 110, 112]}, "zero_point_energy_eV": 3.262, "atoms_Å": "Zr 0.000 0.000 0.000; C 0.800 2.025 -1.617; C -0.141 2.542 -0.729; C -1.410 1.992 -1.091; C -1.214 1.028 -2.168; C 0.116 1.056 -2.510; H 1.860 2.280 -1.668; H 0.036 3.288 0.047; H -2.372 2.253 -0.643; H -2.001 0.431 -2.631; H 0.607 0.484 -3.299; O 1.650 -0.739 -0.595; H 2.444 -1.275 -0.660; O 0.168 0.626 1.780; H 0.259 0.831 2.712; O -1.418 -1.260 -0.048; H -2.041 -1.979 0.071"}}, {"species": "ZrCp(OH)3⁻", "spin": "doublet", "⟨S²⟩_in_ωB97M-V": 0.75, "starts_relaxed": {"by the learned potential": 36, "by DFT": 3}, "in_ωB97X-D3(BJ)": {"parts": [{"part": "Zr", "count": 1, "Hirshfeld_charge_e": 0.42, "Hirshfeld_spin": 0.75}, {"part": "Cp", "count": 1, "distances_Å": {"Zr–C": [2.518, 2.542, 2.55, 2.599, 2.602]}, "Hirshfeld_charge_e": -0.37, "Hirshfeld_spin": 0.15}, {"part": "OH", "count": 2, "distances_Å": {"Zr–O": 2.061}, "Hirshfeld_charge_e": -0.34, "Hirshfeld_spin": 0.03}, {"part": "OH", "count": 1, "distances_Å": {"Zr–O": 2.095}, "Hirshfeld_charge_e": -0.37, "Hirshfeld_spin": 0.05}], "angles_degrees": {"Cp–Zr–O": [103, 161], "O–Zr–O": [81, 87, 131]}, "zero_point_energy_eV": 3.325, "atoms_Å": "Zr 0.000 0.000 0.000; C -0.476 2.335 -0.887; C -1.500 1.478 -1.379; C -0.891 0.592 -2.314; C 0.488 0.902 -2.391; C 0.745 1.978 -1.512; H -0.589 3.089 -0.107; H -2.560 1.527 -1.131; H -1.383 -0.232 -2.833; H 1.229 0.349 -2.969; H 1.721 2.413 -1.291; O 0.550 -1.732 -0.973; H 0.465 -2.433 -0.314; O 0.990 1.144 1.404; H 1.165 0.592 2.173; O -0.371 -1.358 1.551; H -0.966 -1.104 2.259"}}], "run_times": ["ωB97X-D3(BJ) relaxations of a neutral species, with its vibrations, and its single points in four functionals and with spin–orbit coupling, and its ions at that structure, its Hartree–Fock orbitals and its dipole in small fields, in PySCF, 2 runs (15 to 17 atoms): 1,214 to 1,360 s each on 8 vCPUs (AMD EPYC, Intel Xeon).", "search over the ions' shapes, conformers and spins, with the learned potential OrbMol-v2, 4 runs (7 to 17 atoms): 28 to 171 s each on 4 vCPUs (AMD EPYC, Intel Xeon).", "ωB97X-D3(BJ) relaxations of a cation, with its vibrations, and its single points in four functionals and with spin–orbit coupling, in PySCF, 2 runs (15 to 17 atoms): 622 to 1,491 s each on 8 vCPUs (AMD EPYC).", "ωB97X-D3(BJ) relaxations of an anion, with its vibrations, and its single points in four functionals and with spin–orbit coupling, in PySCF (17 atoms): 3,081 s on 8 vCPUs (AMD EPYC).", "ωB97X-D3(BJ) relaxations of a neutral species, with its vibrations, and its single points in four functionals and with spin–orbit coupling, and its ions at that structure, its Hartree–Fock orbitals and its dipole in small fields, in PySCF, 3 runs (2 to 10 atoms): 21 to 592 s each on 4 vCPUs (AMD EPYC).", "ωB97X-D3(BJ) relaxations of a cation, with its vibrations, and its single points in four functionals and with spin–orbit coupling, in PySCF, 3 runs (2 to 10 atoms): 16 to 537 s each on 4 vCPUs (AMD EPYC).", "ωB97X-D3(BJ) relaxations of an anion, with its vibrations, and its single points in four functionals and with spin–orbit coupling, in PySCF, 3 runs (2 to 10 atoms): 16 to 953 s each on 4 vCPUs (AMD EPYC).", "ωB97X-D3(BJ) relaxations of an anion, in PySCF (15 atoms): 1,471 s on 8 vCPUs (AMD EPYC)."]}